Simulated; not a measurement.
{"film": "amorphous In–Ga–Zn oxide (In:Ga:Zn = 3:1:2)", "defect": "one added F", "series": "Added F atoms in amorphous In–Ga–Zn oxide (In:Ga:Zn = 3:1:2), from site to site", "method": "Plane-wave PAW DFT in our DFT code, at the one k-point (¼, ¼, ¼) and at the film's own fixed lattice. r²SCAN found the structures, with the middle of a smooth cutoff at 330 eV in the searches and then at 540 eV. HSE06, DD-PBE0 and HISS are single points at those structures, at 510 eV. DD-PBE0 has 1/ε∞ = 0.26 of exact exchange, by the film's calculated ε∞, and HISS is a double range-separated hybrid. An even number of electrons was relaxed without spin, and then tested for a lower magnetic state in r²SCAN, but not in the hybrids. \"HSE06, relaxed\" is no single point, but has each structure converged again in HSE06. At each charge DFT relaxed starting structures about the site. Where a first round of those gave a form of the wanted sort, with an even number of electrons, a learned potential proposed more. The lowest form of that sort was taken, which needn't be the lowest in the cell. Where hops were searched, it then settled, step by step, into any lower minimum that it reaches with its charge kept, either over less than 0.2 eV or, if that minimum is no hop away, by a way no higher than its lowest hop. The film wasn't annealed about it. Only the ion F⁻ was searched, between the film's atoms or in the place of an O that it pushes out. The first starts lay within about 3.5 Å of the chosen O, and were followed wherever they relaxed to. A formation energy has the Fermi level at the same method's conduction edge, counts F from ½F₂ at rest, and has Kumagai and Oba's correction for a charge's images. The edges are from a 2×2×2 mesh through Γ. Electrons that spread over more than a quarter of the atoms are the band's, and give no value. Atoms' charges and spins, lengths and harmonic wavenumbers are r²SCAN's, the last with all but the defect's own atoms held. A free energy adds the ideal gases, those atoms' modes and an O₂'s spin states, less the chosen O's three modes for each O of the film that those atoms include or replace, and no other change in the film's vibrations or edges. To see whether the glass itself had relaxed, each of r²SCAN's forms was undone and relaxed, which can miss a gain. A form one hop away wasn't, and may include one. It's the end of a hop that was recorded, and others may end lower. In, Ga and Zn count as bonded to O, F or N within 2.65, 2.35 and 2.5 Å, and to Cl within 0.35 more. Two anions are bonded within 2.1 Å, or 2.3 with Cl. A metal's count of O leaves out an added O₂. Its bond to O is broken or made if it passes that length by 0.15 Å on both sides. Coordinates are in Å from the middle of the defect's anions, or from the O that has most of a lone hole, as are a form's distances to the chosen site and to other forms. The film's change leaves out any atom that is added or taken out, with its bonds.", "film's_making": "The film is modelled by 7 cubic, periodic and stoichiometric cells of 168 atoms, with no surface and no hydrogen of their own. A learned potential cooled each from a melt, at 10 K/ps from 1,900 to 700 K, at no pressure. 1 more of this film's cells was dropped for beginning to crystallise. r²SCAN relaxed the cells to zero pressure, though a cube keeps a shear stress of about 1 GPa, and aged them: it put a vacancy (neutral, and +2) or a proton at each O, or a hydride beside each metal atom, relaxed, undid that and relaxed again, and kept any form that was over 0.04 eV lower with no O–O or metal–metal bond. A wider search can still find lower ones. A sputtered or ALD film isn't made so, and its structure may differ.", "known_errors": "At 30 sites of ten such defects in three compositions, r²SCAN's search was repeated with up to twice the starts and other random shakes. Of their 55 forms, 51 kept their energy within 0.05 eV. The other four differed by 0.3 to 0.5 eV (20 to 35% of r²SCAN's mean gap), two each way, so a search can miss a lower form. In cells four times as large, relaxed again in r²SCAN at the lower cutoff and with no new search, 55 formation energies moved by 0.13 eV, and 39 levels by 0.12 (root mean squares; both about 9% of that gap). Those of charged added O, of two holes and of two trapped electrons moved by up to 0.5. At the same structures, 16 r²SCAN levels differed in VASP by 0.04 eV, and 47 formation energies by 0.08 (root mean squares; 3 and 6% of that gap).", "lab_check": "No energy or level of this defect in an amorphous film was compared with a measurement, so those and their trends with composition are unchecked. In crystals, the enthalpies of making ZnF₂ and GaF₃ from their metals' oxides and F₂, with O₂ given off, were compared with measured ones, at 298 K and with r²SCAN's harmonic modes. HSE06's were 2.5% off (0.05 eV for each F; a root mean square), within our bar of 0.2 eV, r²SCAN's and DD-PBE0's 3%, and HISS's 6%. HSE06's gap of amorphous InGaZnO₄ is 21% under measured ones, and DD-PBE0's and HISS's are 8 to 9% over.", "cell": {"atoms": "In36 Ga12 Zn24 O96", "side_Å": 12.89, "film's_density_g/cm³": 6.19}, "site": "cell 7, site 103, an O that was chosen at random, apart from its cell's others", "cell's_gap_eV": {"r²SCAN": 1.17, "HSE06": 2.23, "DD-PBE0": 3.02, "HISS": 3.18, "HSE06, relaxed": 2.19}, "calculated_static_permittivity_in_the_correction": 13.9, "charges": [{"charge": "−1", "starting_structures": "45", "it_is": "a fluoride ion", "its_anions": [{"atom": "F", "its_metals_(and_how_many_O_each_has)": "Zn at 1.96 Å (3 O), In at 2.20 Å (5 O), In at 2.54 Å (6 O)", "Bader_charge_e": -0.81}], "from_the_chosen_site_Å": 4.55, "film's_change": {"furthest_move": "O by 0.67 Å", "move_over_0.5_Å": "1 O", "bonds_made": "1 Zn–O"}, "atoms_within_3.5_Å_xyz": "F 0.00 0.00 0.00; Zn 0.60 -0.51 1.80; In -2.04 0.79 -0.25; In -0.11 -0.55 -2.48; O 1.91 -0.79 -1.58; O -1.09 2.35 0.58; O -2.09 -0.96 -1.40; Zn 0.85 2.42 0.89; O -0.86 1.48 -2.19; O -0.72 -2.79 0.72; O 1.47 1.21 2.27; O 2.02 -1.73 1.59; Ga 2.80 0.78 -1.12; O -0.93 -0.65 2.97; O 2.03 2.44 -0.75; Zn 2.60 -2.04 -0.21; Zn -1.63 -2.86 -0.99; O -3.16 -0.10 1.41", "its_own_atoms'_wavenumbers_cm⁻¹": [401, 297, 188], "formation_energy_eV": {"r²SCAN": -3.09, "HSE06": -3.06, "DD-PBE0": -3.43, "HISS": -3.79, "HSE06, relaxed": -3.07}, "of_which_the_images'_correction_in_r²SCAN_eV": 0.11, "to_add_for_a_free_energy_eV": {"against": "1 bar of F₂", "100 °C": 0.33, "250 °C": 0.45}}], "note_on_the_runs": "A run of rough relaxations has up to four, with the time of all and the steps of the longest.", "run_times": ["rough r²SCAN relaxations of a search, in our DFT code, 13 runs (168 to 169 atoms): 138 to 1,504 s each on 4 vCPUs (AMD EPYC, Intel Xeon).", "relaxations with a learned potential, and not DFT (169 atoms): 8 s on one shared H100.", "r²SCAN relaxation and single point, in our DFT code (169 atoms): 204 s on 8 vCPUs (AMD EPYC).", "single points in HSE06, DD-PBE0, HISS, with the search for lower states, in our DFT code (169 atoms): 54 s on one H100.", "HSE06 relaxation and single point, in our DFT code (169 atoms): 24 s on one H100.", "r²SCAN force constants by finite differences, in our DFT code, 2 runs (168 to 169 atoms): 174 to 209 s each on 8 vCPUs (AMD EPYC).", "the molecule F₂ in each method, with its modes, in our DFT code (2 atoms): 148 s on 8 vCPUs (AMD EPYC).", "rough r²SCAN relaxations of a search, in our DFT code (168 atoms): 68 s on 8 vCPUs (AMD EPYC).", "r²SCAN relaxation and single point, in our DFT code (168 atoms): 12 s on one H200.", "single points in HSE06, DD-PBE0, HISS, with the search for lower states, in our DFT code (168 atoms): 41 s on one H200.", "HSE06 relaxation and single point, in our DFT code (168 atoms): 31 s on one H200.", "single points in r²SCAN, HSE06, DD-PBE0, HISS, with the search for lower states, in our DFT code (168 atoms): 132 s on one H200.", "single points in HSE06, with the search for lower states, in our DFT code (168 atoms): 43 s on one H200."]}